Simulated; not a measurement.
{"formula": "HoCoC2", "space_group": "Amm2", "property": "shifts of the vibrations at Γ with pressure", "method": {"name": "harmonic modes at Γ, from force constants by perturbation theory in r²SCAN, in cells with 2% less and more volume, with the shape and atoms relaxed", "program": "Our DFT code, with our own scripts for the modes and their slopes", "known_error": "In our only test on a metal, Sb, the slope was nearly twice the measured one, while in 14 insulators without moments, half of 62 measured slopes, all under 10 cm⁻¹ per GPa, were met within 0.4."}, "notes": ["A Grüneisen parameter is −d ln ν/d ln V, and a slope is that times the frequency over the bulk modulus, both at zero pressure and 0 K.", "In our tests, two codes' Grüneisen parameters differed by up to 0.15 for lines above 170 cm⁻¹, and mostly by up to 0.4 for those from 90 to 150, and none under 90 was compared. For a line near 90 cm⁻¹ that pressure softens fast, they were −5.9 and −4.4.", "In our tests on 20 non-magnetic metals in r²SCAN, 1.5 times the k-points along each axis changed the highest line's Grüneisen parameter by 3% or less in 18, and by 10 and 14% in the other two.", "The k-points can move a metal's low modes far: in our tests a denser mesh raised one by half in one metal, and made a large imaginary one real in another.", "Our tests of these vibrations against measurement had no crystal with a partly filled 4f shell in the core.", "The remaining notes are on the crystal's structure and ground state.", "Ho is calculated as trivalent, with its 4f electrons held in the core, so their moment and levels are left out. Its PAW file is pslibrary's, regenerated with an added f projector that was set by agreement with VASP."], "caution": "Some of these results are doubtful; see the notes after them.", "values": {"highest_mode_slope_cm-1_per_GPa": 3.4, "highest_mode_gruneisen_parameter": 0.45, "least_gruneisen_parameter_of_modes_from_50_cm-1": 0.45, "modes": [{"frequency_cm-1": 169, "symmetry": "B1", "allowed_in": "Raman and infrared", "gruneisen_parameter": 2.5, "slope_cm-1_per_GPa": 2.4, "kinetic_energy_and_motion": "Co 61%, Ho 32%"}, {"frequency_cm-1": 170, "symmetry": "A1", "allowed_in": "Raman and infrared", "gruneisen_parameter": 2.03, "slope_cm-1_per_GPa": 2.0, "kinetic_energy_and_motion": "Co 56%, Ho 33%"}, {"frequency_cm-1": 180, "symmetry": "B2", "allowed_in": "Raman and infrared", "gruneisen_parameter": 1.89, "slope_cm-1_per_GPa": 1.9, "kinetic_energy_and_motion": "Co 53%, Ho 33%"}, {"frequency_cm-1": 436, "symmetry": "B1", "allowed_in": "Raman and infrared", "gruneisen_parameter": 0.92, "slope_cm-1_per_GPa": 2.3, "kinetic_energy_and_motion": "C 83%, Co 15%; shifts C₂ groups"}, {"frequency_cm-1": 497, "symmetry": "A2", "allowed_in": "Raman", "gruneisen_parameter": 0.64, "slope_cm-1_per_GPa": 1.8, "kinetic_energy_and_motion": "C 100%; turns C₂ groups"}, {"frequency_cm-1": 526, "symmetry": "A1", "allowed_in": "Raman and infrared", "gruneisen_parameter": 1.9, "slope_cm-1_per_GPa": 5.7, "kinetic_energy_and_motion": "C 79%, Co 20%; shifts C₂ groups"}, {"frequency_cm-1": 559, "symmetry": "B2", "allowed_in": "Raman and infrared", "gruneisen_parameter": 1.0, "slope_cm-1_per_GPa": 3.2, "kinetic_energy_and_motion": "C 80%, Co 19%; shifts C₂ groups"}, {"frequency_cm-1": 640, "symmetry": "B2", "allowed_in": "Raman and infrared", "gruneisen_parameter": 1.34, "slope_cm-1_per_GPa": 4.9, "kinetic_energy_and_motion": "C 96%; turns C₂ groups"}, {"frequency_cm-1": 1327, "symmetry": "A1", "allowed_in": "Raman and infrared", "gruneisen_parameter": 0.45, "slope_cm-1_per_GPa": 3.4, "kinetic_energy_and_motion": "C 99%; stretches C–C"}], "bulk_modulus_GPa": 176, "percent_change_of_axes_for_1_percent_of_volume": {"a": 0.56, "b": 0.2, "c": 0.23}}, "structure": {"cell": {"a": 3.529, "b": 4.461, "c": 5.944}, "sites": [["Ho", "2a", 0, 0, 0], ["Co", "2b", 0.5, 0, 0.3845], ["C", "4e", 0.5, 0.1542, 0.693]], "relaxed_in": "r²SCAN", "starting_structure": "a calculated one from the Materials Project"}, "ground_state": {"method": "r²SCAN", "program": "our DFT code", "energy_above_hull_meV_per_atom": 0, "magnetic_order_without_4f_moments": "none"}, "notes_on_the_results": {"notes": ["If it's really a metal, free electrons largely hide the infrared lines.", "A separate calculation of its harmonic spectrum, by frozen waves, found no imaginary mode at its own wavevectors."]}, "run_times": {"this_property": ["Our DFT code, r²SCAN relaxation in a fixed cell, 6 runs (4 atoms, 4,500 k-points): from 8 s (3 steps) to 25 s (5 steps) on 16 vCPUs, summing to 91 s.", "Our DFT code, r²SCAN DFPT Γ-point phonons with their ground state, 3 runs (4 atoms, 4,320 k-points): 3.6 to 4.0 min each on 16 vCPUs (AMD EPYC), summing to 12 min.", "Together these used 3.5 vCPU-hours."]}}